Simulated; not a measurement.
{"material": "amorphous SiO₂/largely crystalline HfO₂ with an oxide layer of 75% P and 25% Zr", "family": "dipole layers between amorphous silica and largely crystalline hafnia", "design": {"dopant": "Zr", "codopant": "P", "share": 75}, "added_cations_1e14_per_cm2": {"P": 5.44, "Zr": 1.81}, "method": "Learned potentials made this structure. NEP89 quenched the two films, and PET-MAD relaxed them, and then, with every mass set to 25 u, melted the middle of the stack at 5000 K, held it at 3200 K for 4.5 ps, cooled it to 1400 K in 9 ps and then to 100 K, and relaxed it. r²SCAN at 500 eV (PAW, Γ point, dipole correction) then relaxed it for up to 12 steps, towards 0.12 eV/Å. Atoms tagged 0 stayed where the potentials put them, and those tagged 2 moved as one body. The undoped stacks' and crystalline oxides' values were calculated beforehand in the DFT code, with the same PAW files. A threshold shift is the vacuum step of a blank, which is the same stack with a layer of HfO₂, less this stack's. In trials with P alone, no chain of bonds joined the silica to the hafnia in 3 of 16 cells. The shift of such a cell is that of two separate faces with the oxide between them, and not of a bonded gate stack.", "check_against_measurements": "This method missed its check: for six elements, differences between mean shifts were 0.32 V off, where 0.25 was allowed and predicting no change gives 0.44. That supports a large change's direction, and not its size. The other quantities are unchecked. No measured shift was compared for P. No measured shift was compared for Zr.", "limits": "There is no silicon channel, gate metal or fixed charge, and the layer was put at the interface by hand. The potentials have no explicit long-range electrostatics. PET-MAD's energies favour large dipoles more than r²SCAN's do, so it probably exaggerates differences between layers. The slab's free faces can set its gap. The melt's height is fixed by an assumed volume for each oxide, which the added thickness mostly repeats.", "note": "This is one small glass. Its step scatters from glass to glass by 0.6 to 1.2 V, depending on the layer, so only the mean of many is a prediction. A state's shares are as the DFT code divides it among the atoms, and another division would give other shares.", "zero_of_the_shifts": "The blank only adds HfO₂ to HfO₂, which should shift nothing, yet its vacuum step lies 0.26 ± 0.05 V from that of the stack with no layer, for an unknown cause. So the zero of these shifts is unsure by about that much, and those from the blank were mostly more negative than the measured ones.", "threshold_shift_of_all_cells_V": {"mean": -0.471, "standard_error": 0.108, "cells": 128, "mean_from_the_stack_with_no_layer": -0.206}, "r2SCAN": {"vacuum_step_hafnia_less_silica_eV": -0.188, "slab_gap_eV": 3.498, "highest_filled_state_shares": {"Si": 0.0, "O": 0.95, "Hf": 0.04, "P": 0.0, "Zr": 0.0}, "lowest_empty_state_shares": {"Si": 0.0, "O": 0.44, "Hf": 0.56, "P": 0.0, "Zr": 0.0}, "threshold_shift_V": -1.06, "largest_force_left_eV_per_angstrom": 1.079, "dopants": {"P": {"effective_coordination_number": 3.95, "oxygen_bond_angstrom": 1.534, "share_of_its_oxygens_on_Si": 0.13, "share_of_its_oxygens_on_Hf": 0.52}, "Zr": {"effective_coordination_number": 4.75, "oxygen_bond_angstrom": 2.044, "share_of_its_oxygens_on_Si": 0.09, "share_of_its_oxygens_on_Hf": 0.27}}, "Si_O_Si_bridges": 45, "oxygens_on_one_Si": 6, "O_O_bonds": 0}, "structure_from_the_learned_potentials": {"cell_angstrom": [10.5, 10.5, 30.0], "elements": "Si O O O O O O Si O Si O O Si O Si Si O O O O O O O Si O Si Si Si O Si O O Si O Si O O O Si Si O O O O O O Si Si O O O O O O Si Si O O O O O Si Si O O O O Si O Si O Si Hf O O Hf O O Hf Hf Hf O O Hf O O Hf O O O O O O Hf Hf O O Hf O O O O O O O O Hf O O Hf O O Hf Hf O O Hf O O O O O O Hf O Hf O O O Hf O O O Hf Hf Hf Hf O O O O O Hf Hf O O O P O O P P O O Zr P P O O O O O P O O O Zr O O O O", "tags": "111010101010111010011001010101100011111010010110000111001101001101000001211112221112221121212212111211121112221221221211222121111212212121212222111111111111111111111111111", "positions_angstrom": [[7.736, 4.402, 11.693], [2.852, 10.15, 11.248], [2.065, 6.062, 13.599], [4.388, 4.452, 6.072], [2.399, 7.489, 11.375], [7.135, 4.186, 6.004], [2.334, 2.2, 11.862], [8.097, 5.47, 6.38], [7.054, 2.917, 11.533], [2.338, 1.19, 5.816], [6.943, 0.144, 12.195], [5.652, 2.505, 7.449], [5.77, 6.317, 8.939], [7.173, 6.78, 9.58], [0.712, 6.164, 14.465], [0.326, 8.301, 8.441], [6.424, 8.421, 13.88], [5.387, 7.601, 8.049], [7.51, 8.94, 6.982], [4.785, 1.462, 11.752], [4.375, 6.503, 12.699], [2.685, 3.723, 7.784], [7.8, 0.941, 7.573], [1.596, 3.467, 11.182], [9.202, 10.196, 5.427], [6.356, 1.436, 11.374], [0.176, 9.542, 5.758], [2.795, 6.172, 12.197], [9.549, 5.746, 5.679], [3.342, 1.19, 11.089], [10.245, 7.253, 13.756], [5.148, 8.707, 5.787], [6.307, 1.23, 8.221], [0.181, 9.492, 7.373], [1.766, 8.949, 11.102], [6.637, 5.552, 12.032], [9.579, 7.535, 9.349], [4.774, 6.198, 10.202], [8.645, 6.17, 9.335], [5.132, 10.328, 6.044], [8.592, 4.24, 13.059], [1.743, 5.409, 5.844], [5.978, 4.854, 8.285], [2.524, 4.82, 11.32], [0.517, 6.892, 7.651], [3.383, 1.641, 9.51], [5.559, 6.656, 11.545], [0.481, 6.482, 6.077], [0.49, 7.967, 5.291], [2.345, 2.781, 5.358], [3.814, 0.568, 5.498], [5.982, 8.21, 11.425], [1.329, 8.9, 9.534], [0.238, 3.795, 12.0], [2.765, 4.144, 6.214], [6.256, 7.944, 6.719], [8.714, 5.006, 10.516], [5.036, 5.127, 15.057], [8.501, 5.274, 7.955], [6.462, 1.181, 9.788], [6.557, 0.323, 5.381], [7.849, 10.387, 6.312], [6.964, 9.014, 12.464], [0.534, 9.182, 12.113], [1.267, 0.123, 5.186], [1.22, 2.976, 9.656], [5.297, 0.058, 7.669], [2.272, 2.344, 8.529], [1.971, 1.234, 7.399], [5.749, 4.013, 6.895], [7.004, 6.656, 6.1], [9.831, 8.68, 13.092], [9.969, 2.255, 24.378], [3.892, 6.524, 19.877], [2.572, 0.769, 21.192], [3.136, 8.289, 19.796], [4.539, 1.519, 17.072], [3.571, 4.004, 24.805], [2.129, 7.502, 23.283], [4.72, 5.752, 24.371], [3.538, 4.534, 19.635], [10.047, 10.023, 17.189], [1.863, 0.502, 17.24], [9.967, 5.754, 24.387], [5.969, 5.753, 22.786], [6.011, 0.502, 24.753], [1.085, 2.129, 20.611], [3.786, 4.239, 17.612], [8.82, 7.505, 24.814], [8.952, 4.198, 17.001], [8.823, 0.511, 24.813], [9.196, 5.46, 19.338], [8.82, 4.003, 24.809], [4.718, 9.25, 24.377], [10.303, 9.141, 20.849], [0.719, 9.248, 22.802], [7.018, 6.356, 16.218], [0.251, 5.553, 20.688], [9.458, 9.75, 14.237], [0.762, 4.006, 24.752], [10.075, 3.495, 20.702], [6.998, 7.528, 21.074], [9.952, 0.81, 21.144], [3.247, 9.251, 22.989], [5.947, 5.063, 18.963], [1.794, 7.774, 21.114], [4.697, 1.232, 21.143], [8.498, 2.255, 22.99], [0.763, 0.504, 24.752], [7.384, 7.504, 23.28], [7.202, 7.451, 18.535], [3.571, 7.502, 24.804], [9.97, 9.254, 24.389], [7.383, 5.764, 20.113], [8.498, 9.256, 23.002], [3.243, 5.753, 22.988], [5.589, 4.845, 16.971], [0.726, 2.253, 22.796], [7.499, 3.944, 21.16], [4.596, 9.681, 20.211], [0.717, 5.757, 22.8], [3.25, 2.251, 22.995], [6.012, 4.009, 24.752], [8.484, 2.207, 20.595], [3.572, 0.5, 24.808], [6.783, 9.232, 19.95], [4.64, 2.896, 20.303], [2.069, 4.088, 21.174], [8.753, 1.81, 16.402], [7.385, 0.505, 23.285], [9.772, 7.277, 21.064], [8.496, 5.756, 22.999], [6.011, 7.499, 24.748], [5.294, 7.0, 14.788], [7.382, 4.006, 23.28], [0.107, 5.299, 17.457], [4.718, 2.252, 24.384], [4.522, 9.63, 16.686], [5.972, 2.259, 22.801], [8.664, 9.504, 19.794], [0.761, 7.505, 24.761], [5.972, 9.248, 22.795], [2.133, 4.002, 23.279], [2.134, 0.501, 23.281], [4.844, 7.15, 16.896], [1.003, 6.353, 16.005], [0.168, 1.393, 18.798], [0.632, 0.122, 18.075], [2.369, 2.726, 19.122], [1.389, 5.518, 19.034], [8.149, 2.942, 17.205], [3.792, 8.253, 16.656], [0.07, 4.649, 14.349], [6.263, 10.486, 18.258], [8.55, 10.397, 15.836], [7.843, 7.351, 17.119], [9.986, 3.596, 13.38], [6.864, 0.681, 21.035], [6.72, 3.237, 16.716], [9.282, 6.938, 17.148], [6.477, 0.45, 15.814], [7.661, 8.711, 16.466], [5.509, 0.359, 16.984], [1.106, 3.656, 16.784], [1.033, 9.572, 19.199], [2.749, 8.243, 17.736], [2.552, 2.507, 17.231], [8.484, 8.503, 12.198], [3.491, 8.032, 15.168], [9.981, 2.223, 13.864], [8.051, 2.52, 18.687]]}, "structure_after_r2SCAN": {"cell_angstrom": [10.5, 10.5, 30.0], "elements": "Si O O O O O O Si O Si O O Si O Si Si O O O O O O O Si O Si Si Si O Si O O Si O Si O O O Si Si O O O O O O Si Si O O O O O O Si Si O O O O O Si Si O O O O Si O Si O Si Hf O O Hf O O Hf Hf Hf O O Hf O O Hf O O O O O O Hf Hf O O Hf O O O O O O O O Hf O O Hf O O Hf Hf O O Hf O O O O O O Hf O Hf O O O Hf O O O Hf Hf Hf Hf O O O O O Hf Hf O O O P O O P P O O Zr P P O O O O O P O O O Zr O O O O", "tags": "111010101010111010011001010101100011111010010110000111001101001101000001211112221112221121212212111211121112221221221211222121111212212121212222111111111111111111111111111", "positions_angstrom": [[7.779, 4.434, 11.676], [2.966, 10.117, 11.172], [1.995, 6.09, 13.561], [4.388, 4.452, 6.072], [2.375, 7.462, 11.344], [7.135, 4.186, 6.004], [2.35, 2.126, 11.856], [8.097, 5.47, 6.38], [7.123, 2.956, 11.466], [2.338, 1.19, 5.816], [6.988, 0.244, 12.139], [5.652, 2.505, 7.449], [5.791, 6.33, 8.958], [7.204, 6.8, 9.561], [0.706, 6.337, 14.483], [0.326, 8.301, 8.441], [6.784, 8.887, 14.077], [5.387, 7.601, 8.049], [7.51, 8.94, 6.982], [4.818, 1.534, 11.709], [4.294, 6.274, 12.638], [2.685, 3.723, 7.784], [7.8, 0.941, 7.573], [1.537, 3.376, 11.235], [9.202, 10.196, 5.427], [6.388, 1.507, 11.341], [0.176, 9.542, 5.758], [2.748, 6.13, 12.171], [9.549, 5.746, 5.679], [3.39, 1.174, 11.054], [10.234, 7.401, 13.741], [5.148, 8.707, 5.787], [6.307, 1.23, 8.221], [0.181, 9.492, 7.373], [1.827, 8.95, 11.086], [6.661, 5.538, 11.992], [9.589, 7.547, 9.343], [4.817, 6.27, 10.216], [8.667, 6.182, 9.33], [5.132, 10.328, 6.044], [8.578, 4.289, 13.086], [1.743, 5.409, 5.844], [5.978, 4.854, 8.285], [2.361, 4.778, 11.312], [0.517, 6.892, 7.651], [3.409, 1.664, 9.488], [5.516, 6.625, 11.655], [0.481, 6.482, 6.077], [0.49, 7.967, 5.291], [2.345, 2.781, 5.358], [3.814, 0.568, 5.498], [6.056, 8.163, 11.718], [1.331, 8.909, 9.531], [0.232, 3.535, 12.211], [2.765, 4.144, 6.214], [6.256, 7.944, 6.719], [8.799, 5.04, 10.53], [5.661, 5.978, 15.53], [8.501, 5.274, 7.955], [6.476, 1.184, 9.773], [6.557, 0.323, 5.381], [7.849, 10.387, 6.312], [7.094, 9.153, 12.521], [0.664, 9.302, 12.14], [1.267, 0.123, 5.186], [1.198, 2.913, 9.682], [5.297, 0.058, 7.669], [2.272, 2.344, 8.529], [1.971, 1.234, 7.399], [5.749, 4.013, 6.895], [7.004, 6.656, 6.1], [9.96, 8.895, 13.166], [10.259, 3.115, 24.743], [4.344, 7.365, 20.283], [2.916, 1.605, 21.552], [3.503, 9.092, 20.151], [5.129, 2.403, 17.226], [3.861, 4.864, 25.169], [2.419, 8.362, 23.648], [5.01, 6.612, 24.736], [3.847, 5.39, 20.024], [10.73, 10.813, 17.261], [2.471, 1.292, 17.717], [10.257, 6.614, 24.751], [6.259, 6.613, 23.151], [6.301, 1.362, 25.117], [1.441, 2.923, 20.908], [4.386, 4.996, 18.072], [9.11, 8.365, 25.178], [9.549, 4.792, 17.404], [9.113, 1.371, 25.178], [9.769, 6.227, 19.656], [9.11, 4.863, 25.173], [5.008, 10.11, 24.741], [10.629, 9.988, 21.163], [1.009, 10.108, 23.166], [7.62, 7.13, 16.766], [0.76, 6.447, 20.998], [9.722, 9.976, 14.344], [1.052, 4.866, 25.116], [10.488, 4.305, 21.032], [7.338, 8.437, 21.438], [10.353, 1.64, 21.456], [3.537, 10.111, 23.354], [6.747, 5.964, 19.248], [2.089, 8.508, 21.43], [5.046, 2.08, 21.532], [8.788, 3.116, 23.354], [1.053, 1.364, 25.116], [7.674, 8.364, 23.644], [7.813, 8.38, 18.95], [3.861, 8.362, 25.168], [10.26, 10.114, 24.753], [8.035, 6.738, 20.539], [8.787, 10.116, 23.367], [3.533, 6.613, 23.352], [6.215, 5.483, 17.442], [1.016, 3.113, 23.16], [7.924, 4.857, 21.536], [4.944, 10.496, 20.553], [1.007, 6.617, 23.164], [3.54, 3.111, 23.359], [6.302, 4.869, 25.116], [8.853, 3.1, 21.042], [3.862, 1.36, 25.172], [7.124, 10.094, 20.264], [4.996, 3.733, 20.679], [2.432, 4.964, 21.535], [9.229, 2.366, 16.932], [7.675, 1.366, 23.65], [10.019, 8.061, 21.307], [8.786, 6.616, 23.363], [6.301, 8.359, 25.112], [5.999, 7.83, 15.485], [7.672, 4.866, 23.644], [0.621, 5.993, 17.746], [5.008, 3.113, 24.748], [4.841, 10.569, 16.815], [6.262, 3.119, 23.166], [9.009, 10.41, 20.181], [1.051, 8.365, 25.126], [6.262, 10.109, 23.159], [2.423, 4.862, 23.643], [2.424, 1.362, 23.645], [5.515, 8.298, 17.479], [1.073, 6.753, 15.95], [0.595, 2.138, 19.058], [1.129, 0.892, 18.352], [2.752, 3.575, 19.464], [1.935, 6.314, 19.314], [8.675, 3.576, 17.631], [4.297, 9.131, 17.045], [0.022, 4.809, 14.429], [6.627, 11.216, 18.478], [9.127, 11.117, 15.883], [8.467, 8.207, 17.566], [9.933, 3.686, 13.556], [7.179, 1.536, 21.398], [7.301, 3.916, 17.017], [9.897, 7.775, 17.604], [7.013, 1.138, 16.014], [8.264, 9.49, 16.764], [5.996, 1.154, 17.159], [1.74, 4.422, 17.044], [1.386, 10.319, 19.508], [3.207, 9.079, 18.094], [3.142, 3.274, 17.599], [8.632, 8.757, 12.235], [4.021, 8.613, 15.656], [9.758, 2.387, 14.258], [8.453, 3.256, 19.112]]}, "run_times": ["melt and quench of 2 cells with the learned potential PET-MAD, 64 runs (171 atoms): 2,041 to 5,690 s each on 4 vCPUs (AMD EPYC, Intel Xeon).", "r²SCAN relaxation, 128 runs (171 atoms): 149 to 889 s each on 16 vCPUs (AMD EPYC, Intel Xeon).", "HSE06 single point, 4 runs (171 atoms): 454 to 640 s each on 16 vCPUs (AMD EPYC, Intel Xeon)."]}